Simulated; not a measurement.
{"formula": "TbSF", "space_group": "P4/nmm", "property": "elastic stiffness", "method": {"name": "r²SCAN, from the stresses under strains of about 1% with the atoms relaxed, at 0 K", "program": "our DFT code", "known_error": "In our tests of r²SCAN on semiconductors and insulators without moments, the bulk modulus was typically 6% from the measured one (167 crystals), and the shear modulus 4%, mostly too high (57)."}, "notes": ["The constants are the independent ones, in Voigt's notation, with x along a and y in the plane of a and b.", "The first three moduli are a polycrystal's, as Hill's means of Reuss's and Voigt's bounds, and they give the sound speeds and the Debye temperature. The hydrostatic bulk modulus is a single crystal's, in the limit of zero pressure. The minimum conductivity is Cahill's estimate of what vibrations alone would carry in the same solid fully disordered, at high temperature, and isn't the crystal's.", "An elastically stable crystal can still have unstable vibrations.", "With 4f held in the core, any softening from those electrons' order or their response to a strain is left out. In our tests on 19 such crystals of trivalent lanthanides, eight of them elements, the bulk modulus was typically 4% from the measured one.", "The remaining notes are on the crystal's structure and ground state.", "Tb is calculated as trivalent, with its 4f electrons held in the core, so their moment and levels are left out. Its PAW file is pslibrary's, regenerated with an added f projector that was set by agreement with VASP.", "Tb's filled 4f level can really lie above the anions' bands, and narrow the gap greatly.", "The gap in r²SCAN is typically 20 to 30% too narrow, by our tests."], "structure": {"origin_choice": 2, "cell": {"a": 3.791, "c": 6.813}, "sites": [["Tb", "2c", 0.25, 0.25, 0.2265], ["S", "2c", 0.25, 0.25, 0.6459], ["F", "2a", 0.75, 0.25, 0]], "relaxed_in": "r²SCAN", "starting_structure": "a measured one from the Crystallography Open Database"}, "values": {"bulk_modulus_GPa": 117, "shear_modulus_GPa": 62.8, "young_modulus_GPa": 160, "poisson_ratio": 0.27, "elastically_stable": true, "elastic_constants_GPa": {"C11": 197, "C12": 78.6, "C13": 81.3, "C33": 180, "C44": 62.1, "C66": 82.3}, "density_g_per_cm3": 7.12, "hydrostatic_bulk_modulus_GPa": 117, "bulk_modulus_bounds_GPa": [117, 117], "shear_modulus_bounds_GPa": [62.1, 63.5], "universal_anisotropy_index": 0.12, "bulk_over_shear_modulus": 1.87, "young_moduli_along_x_y_z_GPa": [150, 150, 132], "linear_compressibilities_along_x_y_z_per_TPa": [2.7, 2.7, 3.12], "longitudinal_sound_speed_km_per_s": 5.31, "transverse_sound_speed_km_per_s": 2.97, "mean_sound_speed_km_per_s": 3.31, "debye_temperature_K": 388, "minimum_lattice_thermal_conductivity_W_per_m_K": 0.97}, "measured": ["Measured: density 7.04 g/cm³ (tetragonal PbFCl type, X-ray density)."], "ground_state": {"method": "r²SCAN", "program": "our DFT code", "energy_above_hull_meV_per_atom": 0, "magnetic_order_without_4f_moments": "none"}, "run_times": {"this_property": ["Our DFT code, r²SCAN relaxation in a fixed cell for the elastic constants, 4 runs (6 atoms, 192 k-points): from 9 s (3 steps) to 13 s (4 steps) on 4 vCPUs (AMD EPYC), summing to 47 s."]}}